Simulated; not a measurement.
{"formula": "Ca2AgIn", "space_group": "P4/mmm", "property": "Bader charges", "method": {"name": "r²SCAN, with Bader's analysis of the density", "program": "our DFT code", "known_error": "In our tests on over 100 crystals, our DFT code's and VASP's mean charges of an element differed by 0.01 e in the median, and by about 0.3 e at most, in perchlorates, where our DFT code's match a calculation with all the electrons."}, "notes": ["A Bader charge is not an oxidation state: in a salt it's usually smaller, and in an alloy it also counts how the atoms share the space.", "Our own script averages the atoms' charges, and gives any maximum of the density on a bond between two like atoms of a non-metal or metalloid to those atoms.", "Electrons between the atoms, as in an electride, count as an atom's unless the density has a maximum there."], "caution": "The crystal's structure or ground state is in some doubt; see the notes after the results.", "values": {"mean_charges_e": {"Ca": 1.32, "Ag": -1.23, "In": -1.41}, "mean_basin_volumes_Å3": {"Ca": 15.4, "Ag": 35.8, "In": 40.5}}, "structure": {"cell": {"a": 5.377, "c": 3.702}, "sites": [["Ca", "2e", 0, 0.5, 0.5], ["Ag", "1a", 0, 0, 0], ["In", "1c", 0.5, 0.5, 0]], "relaxed_in": "r²SCAN", "starting_structure": "a calculated one from the Alexandria database"}, "ground_state": {"method": "r²SCAN", "program": "our DFT code", "energy_above_hull_meV_per_atom": 33, "magnetic_order": "none"}, "notes_on_the_results": {"notes": ["The remaining notes are on the crystal's structure and ground state.", "The crystal's relaxation began in space group Pmm2 with 4 atoms in the primitive cell, and ended within 0.03 Å of the higher symmetry of space group P4/mmm.", "Another structure of this formula, one from Alexandria in space group P2/m, lies 12 meV per atom below the crystal."]}, "run_times": {"this_property": ["Our DFT code, r²SCAN single point with Bader charges (4 atoms, 1,944 k-points): 41 s on 4 vCPUs (Intel Xeon)."]}}